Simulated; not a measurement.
{"formula": "C9H12N6O5", "space_group": "P-1", "property": "band gap", "method": {"name": "HSE06, without phonons or spin–orbit coupling, but for the values that name the coupling", "program": "dft", "known_error": ""}, "notes": ["Coordinates of k are in the reciprocal axes of the conventional cell."], "structure": {"cell": {"a": 7.41, "b": 8.112, "c": 9.557, "alpha": 80.31, "beta": 89.08, "gamma": 75.64}, "sites": [["C", "2i", 0.0052, 0.2666, 0.0059], ["C", "2i", 0.0793, 0.8594, 0.1722], ["C", "2i", 0.1565, 0.0215, 0.6649], ["C", "2i", 0.1828, 0.6976, 0.9448], ["C", "2i", 0.1887, 0.1582, 0.5436], ["C", "2i", 0.2304, 0.4416, 0.4643], ["C", "2i", 0.3212, 0.7574, 0.0143], ["C", "2i", 0.3964, 0.8926, 0.2091], ["C", "2i", 0.4148, 0.3904, 0.3918], ["H", "2i", 0.0993, 0.3657, 0.1594], ["H", "2i", 0.1246, 0.9862, 0.334], ["H", "2i", 0.1176, 0.4731, 0.3847], ["H", "2i", 0.18, 0.9002, 0.6248], ["H", "2i", 0.1998, 0.3299, 0.6782], ["H", "2i", 0.2296, 0.5564, 0.5101], ["H", "2i", 0.2548, 0.0058, 0.7526], ["H", "2i", 0.2698, 0.2869, 0.038], ["H", "2i", 0.355, 0.0312, 0.2089], ["H", "2i", 0.4102, 0.8231, 0.3181], ["H", "2i", 0.4642, 0.5673, 0.7855], ["H", "2i", 0.472, 0.1394, 0.8439], ["O", "2i", 0.1398, 0.5507, 0.773], ["O", "2i", 0.1958, 0.1345, 0.419], ["O", "2i", 0.408, 0.4698, 0.2591], ["O", "2i", 0.447, 0.7094, 0.5486], ["O", "2i", 0.4825, 0.7393, 0.9759], ["N", "2i", 0.0328, 0.9362, 0.285], ["N", "2i", 0.051, 0.19, 0.8921], ["N", "2i", 0.1369, 0.3087, 0.073], ["N", "2i", 0.2059, 0.3072, 0.5768], ["N", "2i", 0.2484, 0.6087, 0.841], ["N", "2i", 0.2599, 0.84, 0.1289]], "relaxed_in": "r²SCAN+rVV10", "starting_structure": "a measured one from the Crystallography Open Database"}, "values": {"band_gap_eV": 3.33, "gap_type": "indirect", "valence_top_at": "zone-boundary point k = (0.5, 0.5, 0.5)", "conduction_bottom_at": "zone-boundary point k = (0, 0.5, 0.5)", "least_direct_gap_eV": 3.37, "least_direct_gap_at": "zone-boundary point k = (0, 0.5, 0.5)", "band_gap_with_spin_orbit_eV": 3.33}, "ground_state": {"method": "r²SCAN+rVV10", "program": "dft", "energy_above_hull_meV_per_atom": 204, "band_gap_eV": 2.03, "magnetic_order": "none"}, "notes_on_the_results": {"notes": ["Spin–orbit coupling doesn't change the gap in r²SCAN on this structure, and so is taken not to change HSE06's."]}, "run_times": {"this_property": ["HSE06 single point with band energies (64 atoms, 18 k-points, bands at 7 k-points): 50 s on 32 vCPUs (Intel Xeon).", "r²SCAN single point, 2 runs (64 atoms): 4 s (18 k-points) and 9 s (75 k-points) on 16 vCPUs (AMD EPYC).", "r²SCAN single point with band energies, 3 runs (64 atoms, 18 k-points): from 5 s (bands at 15 k-points) to 15 s (bands at 94 k-points) on 16 vCPUs (AMD EPYC), summing to 31 s.", "r²SCAN+SOC single point with band energies (64 atoms, 18 k-points, with a search for the band edges over many further k-points): 48 s on 16 vCPUs (Intel Xeon).", "Together these used 51 vCPU-minutes.", "Of these, the runs added for a study of the band edges with spin–orbit coupling (methods run: r²SCAN, r²SCAN+SOC) used 25 vCPU-minutes.", "A calculation may also rest on runs that weren't added for it."]}}